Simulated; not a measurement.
{"formula": "C12H13O9Rb", "space_group": "P-1", "property": "refractive index and optical absorption", "method": {"name": "r²SCAN+rVV10 by independent particles, moved to HSE06's gap, without excitons, local fields, phonons or spin–orbit coupling", "program": "dft", "known_error": "In our tests on 54 crystals with direct gaps over 1.2 eV, it missed the refractive index measured below the gap by 3% on average, while Abbe numbers were about a quarter too high, and absorption near the edge was often only half the measured."}, "notes": ["Local fields would lower the index and the absorption most for light polarised perpendicular to its layers. In our tests on four layered semiconductors, that index less the one within the layers was 0.2 to 0.6 too high, so a large birefringence may be half the real one, and a small one many times too small or of the wrong sign.", "Coordinates of k are in the reciprocal axes of the conventional cell.", "The remaining notes are on the crystal's structure and ground state.", "The gap in r²SCAN+rVV10 is typically 20 to 30% too narrow, by our tests."], "values": {"refractive_index_at_long_wavelengths": 1.64, "electronic_permittivity": 2.7, "refractive_index_at_589_nm": 1.66, "refractive_index_at_589_nm_by_polarisation": {"at 10° from b": 1.63, "at 20° from a": 1.67, "at 34° from c": 1.68}, "birefringence_at_long_wavelengths": 0.051, "birefringence_at_589_nm": 0.052, "abbe_number": 53, "onset_of_direct_absorption_at_1_per_μm_eV": 5.55, "onset_above_band_gap_eV": 0.03, "onset_of_direct_absorption_at_10_per_μm_eV": 6.46, "direct_absorption_at_589_nm_per_μm": 0, "efficiency_of_an_ideal_solar_cell_0.5_μm_thick_by_direct_absorption_percent": 0.0}, "structure": {"cell": {"a": 8.076, "b": 9.593, "c": 9.591, "alpha": 117.82, "beta": 93.9, "gamma": 100.11}, "sites": [["Rb", "2i", 0.2097, 0.0616, 0.3178], ["H", "2i", 0.0003, 0.435, 0.8111], ["H", "2i", 0.0033, 0.3975, 0.5342], ["H", "2i", 0.0884, 0.8215, 0.4259], ["H", "2i", 0.1575, 0.1378, 0.989], ["H", "2i", 0.1721, 0.6961, 0.035], ["H", "2i", 0.2489, 0.8461, 0.5466], ["H", "2i", 0.2647, 0.6681, 0.3225], ["H", "2i", 0.2763, 0.5329, 0.4896], ["H", "2i", 0.2813, 0.4715, 0.9642], ["H", "2i", 0.3397, 0.0866, 0.7716], ["H", "2i", 0.4196, 0.8125, 0.9961], ["H", "2i", 0.5089, 0.6954, 0.7262], ["H", "2i", 0.4758, 0.4037, 0.074], ["C", "2i", 0.0067, 0.7501, 0.8951], ["C", "2i", 0.114, 0.4691, 0.627], ["C", "2i", 0.118, 0.4958, 0.7938], ["C", "2i", 0.1561, 0.6809, 0.9142], ["C", "2i", 0.2385, 0.2538, 0.753], ["C", "2i", 0.2575, 0.5415, 0.6036], ["C", "2i", 0.2686, 0.4364, 0.8371], ["C", "2i", 0.3091, 0.914, 0.8752], ["C", "2i", 0.3257, 0.7643, 0.8872], ["C", "2i", 0.3937, 0.6365, 0.7487], ["C", "2i", 0.4381, 0.5216, 0.8118], ["C", "2i", 0.4708, 0.5962, 0.3025], ["O", "2i", 0.0418, 0.2462, 0.2258], ["O", "2i", 0.0659, 0.1937, 0.9756], ["O", "2i", 0.1133, 0.1582, 0.6525], ["O", "2i", 0.21, 0.823, 0.4375], ["O", "2i", 0.2709, 0.0242, 0.9972], ["O", "2i", 0.3105, 0.5754, 0.2417], ["O", "2i", 0.3385, 0.9238, 0.7517], ["O", "2i", 0.362, 0.2094, 0.8059], ["O", "2i", 0.4641, 0.3, 0.5611]], "relaxed_in": "r²SCAN+rVV10", "starting_structure": "a measured one from the Crystallography Open Database"}, "ground_state": {"method": "r²SCAN+rVV10", "program": "dft", "energy_above_hull_meV_per_atom": 152, "magnetic_order": "none"}, "notes_on_the_results": {"notes": ["Every transition is moved up by 1.05 eV, which makes the least direct gap 5.55 eV, as in HSE06. The band gap in HSE06 is 5.52 eV, and without phonons nothing is absorbed between the two.", "The transition across r²SCAN+rVV10's least direct gap, at a point near k = (0.32, 0.03, −0.29), is weak: its Kane energy 2|p|²/m is 0.22 eV, as a mean over polarisations. The first transition at that point whose mean Kane energy is 1 eV or more lies 2.29 eV higher.", "Some polarisation reaches 1 per μm at 5.55 eV, and at 6.21 eV all of them do, a spread of 0.66 eV. The first polarisation lies at 18° from a and the last nearly perpendicular to the ab plane, 76° apart.", "Up to 13 eV, the mean ε₂, smoothed by 0.1 eV, has peaks of 1.2 at 6.7 eV, 2.6 at 8.1 eV and 1.8 at 10.1 eV.", "The onsets share the error of HSE06's gap. In our tests on crystals other than halides to which it gave 4 to 6 eV, HSE06 missed 14 measured band gaps by 0.4 eV on average, nearly always too narrow, and 28 edges of absorption by as much, either way."]}, "run_times": {"this_property": ["HSE06 single point with band energies (70 atoms, 8 k-points, bands at 7 k-points): 46 s on 16 vCPUs (AMD EPYC).", "r²SCAN+rVV10 single point with independent-particle optics (70 atoms, 36 k-points, 284 bands, k·p interpolation between the k-points): 63 s on 16 vCPUs (AMD EPYC).", "r²SCAN+rVV10 single point with independent-particle optics (70 atoms, 36 k-points, 1 k-point for the optics, 110 empty bands): 44 s on 16 vCPUs (AMD EPYC).", "Together these used 41 vCPU-minutes."]}}